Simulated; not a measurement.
{"formula": "SnPO3F", "space_group": "P2_1/c", "property": "relaxed structure and formation energy", "method": {"name": "r²SCAN+rVV10", "program": "dft", "known_error": "On layered crystals in our tests, it missed measured formation enthalpies by 0.08 eV per atom and volumes by 1.9% on average. Its competing phases and elements may have used one too. Put on one zero, their energies agreed within 0.13 meV per atom in nine of ten, but about one magnetic run in fifty ended in another state."}, "notes": ["A learned potential took the relaxation's first steps, and DFT finished it. No distortion of lower symmetry was looked for, except any that an order of spins or orbitals brings, so the crystal may be unstable against one.", "The values with spin–orbit coupling rest on a further run, with no atom moved. All the others leave it out.", "The hull is built from a list of measured and predicted phases of these elements, in the same method. Most of those were relaxed by a learned potential and then loosely by DFT, which in a few left the potential's cell as it was.", "A label such as O1 counts that element's sites, in the structure's order.", "Our list of phases has no other structure of this formula, so none was compared.", "The gap in r²SCAN+rVV10 is typically 20 to 30% too narrow, by our tests."], "values": {"formation_energy_eV_per_atom": -2.276, "energy_above_hull_meV_per_atom": 0, "cohesive_energy_eV_per_atom": 5.02, "band_gap_eV": 3.68, "gap_is_direct": true, "least_direct_gap_eV": 3.68, "density_g_per_cm3": 4.14, "volume_Å3_per_atom": 14.47, "magnetic_order": "none", "formation_energy_with_spin_orbit_eV_per_atom": -2.271, "band_gap_with_spin_orbit_eV": 3.66, "least_direct_gap_with_spin_orbit_eV": 3.66, "dimensions_of_bonding": 2, "is_polar": false, "nearest_neighbours_Å": {"P–O": 1.51, "P–F": 1.57, "Sn–O": 2.14}, "neighbours": {"Sn": "4 O (3 at 2.14 to 2.20 and 1 at 2.92 Å) [SnO₃ trigonal pyramid; 1 more O at 3.03 Å]", "P": "3 O (1 at 1.51 and 2 at 1.52 Å) and 1 F at 1.57 Å", "O1": "1 P at 1.51 Å and 1 Sn at 2.14 Å (P–O–Sn 143°)", "O2": "1 P at 1.52 Å and 2 Sn at 2.20 and 2.92 Å", "O3": "1 P at 1.52 Å and 1 Sn at 2.16 Å (P–O–Sn 127°)", "F": "1 P at 1.57 Å"}, "lowest_mixture_of_other_formulas": [{"formula": "SnP2O6F2", "space_group": "P-3", "share_of_atoms": 0.489, "formation_energy_eV_per_atom": -2.438, "structure_is_from": "OQMD"}, {"formula": "Sn3(PO4)F3", "space_group": "R3", "share_of_atoms": 0.285, "formation_energy_eV_per_atom": -2.205, "structure_is_from": "the Materials Project"}, {"formula": "Sn2P2O7", "space_group": "P-1", "share_of_atoms": 0.204, "formation_energy_eV_per_atom": -2.099, "structure_is_from": "the Materials Project"}, {"formula": "SnP2", "space_group": "Pa-3", "share_of_atoms": 0.022, "formation_energy_eV_per_atom": -0.064, "structure_is_by_analogy": true}], "energy_above_that_mixture_meV_per_atom": -26}, "measured": ["Measured: volume 14.88 Å³/atom (diffraction)."], "structure": {"cell": {"a": 4.623, "b": 12.443, "c": 6.099, "beta": 98.1}, "sites": [["Sn", "4e", 0.0289, 0.1249, 0.2655], ["P", "4e", 0.4029, 0.6483, 0.8419], ["O", "4e", 0.2132, 0.7302, 0.7071], ["O", "4e", 0.2401, 0.5752, 0.9829], ["O", "4e", 0.3138, 0.1948, 0.5387], ["F", "4e", 0.4998, 0.5718, 0.6614]], "relaxed_in": "r²SCAN+rVV10", "before_relaxation": {"source": "a calculated one from the Materials Project", "space_group": "P2_1/c", "cell": {"a": 4.793, "b": 13.113, "c": 6.404, "beta": 100.24}, "sites": [["Sn", "4e", 0.0314, 0.1313, 0.2868], ["P", "4e", 0.3844, 0.649, 0.8358], ["O", "4e", 0.1965, 0.7261, 0.699], ["O", "4e", 0.2335, 0.5829, 0.9791], ["O", "4e", 0.3319, 0.1939, 0.5546], ["F", "4e", 0.4638, 0.5704, 0.6658]]}}, "notes_on_the_results": {"notes": ["Through its 4 O, Sn shares an edge with 1 Sn, and corners with 4 P. Through its 3 O and 1 F, P shares corners with 4 Sn.", "The strongest bonds, judged by their lengths, form layers, and the shortest contact between those is F–F at 2.66 Å.", "The formation energy is relative to grey Sn, black P (measured enthalpies usually start from red P or else from white P, which lies higher), O₂ molecules and F₂ molecules.", "No moments survive from a start with parallel spins.", "The band gap is direct, at the zone-boundary point k = (0.5, 0, 0). Here k is in the reciprocal axes of the conventional cell."]}, "run_times": {"relaxation_and_ground_state": ["r²SCAN+rVV10 single point (24 atoms, 24 k-points, spin-polarised): 9 s on 16 vCPUs (AMD EPYC).", "r²SCAN+rVV10 single point (24 atoms, 20 k-points): 11 s on 4 vCPUs (AMD EPYC).", "r²SCAN+rVV10 relaxation, 2 runs (24 atoms): 13 s (24 k-points, 9 steps) and 15 s (112 k-points, 2 steps) on 16 vCPUs (AMD EPYC).", "r²SCAN+rVV10 single point with band energies, 2 runs (24 atoms, 24 k-points): 8 s (bands at 24 k-points) and 12 s (bands at 92 k-points) on 16 vCPUs (AMD EPYC).", "r²SCAN+rVV10+SOC single point with band energies (24 atoms, 20 k-points, bands at 12 k-points): 15 s on 16 vCPUs (AMD EPYC).", "Together these used 20 vCPU-minutes."]}}